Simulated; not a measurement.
{"formula": "AgMgSnSe4", "space_group": "Imma", "property": "plasma frequency and Fermi velocity", "method": {"name": "r²SCAN+rVV10", "program": "The DFT code and BoltzTraP2 26.3.1", "known_error": "In our tests on 28 metals, its plasma frequencies missed the measured ones by 13% in the median and were mostly too high, most of all in the magnets Fe and FeSn, at 1.7 and 2.6 times the measured."}, "notes": ["BoltzTraP2 interpolated the bands from 280 irreducible k-points. The sums over the Fermi surface are at 300 K, without spin–orbit coupling. The plasma frequency is Drude's, unscreened. All electrons are taken to have one mean free path λ, which isn't calculated. Correlations that make electrons heavier are left out."], "structure": {"cell": {"a": 8.271, "b": 8.359, "c": 9.645}, "sites": [["Ag", "4e", 0, 0.25, 0.5918], ["Mg", "4a", 0, 0, 0], ["Sn", "4c", 0.25, 0.25, 0.25], ["Se", "8h", 0, 0.033, 0.2775], ["Se", "8i", 0.2033, 0.25, -0.0223]], "relaxed_in": "r²SCAN+rVV10", "starting_structure": "a calculated one from the Alexandria database"}, "values": {"plasma_frequency_eV": 2.29, "rms_fermi_velocity_1e5_m_per_s": 3.75, "resistivity_times_mean_free_path_1e-16_ohm_m2": 37.7, "lowest_plasma_frequency_eV": 1.37, "highest_plasma_frequency_eV": 2.95, "resistivity_times_mean_free_path_along_best_axis_1e-16_ohm_m2": 23.0, "resistivity_times_mean_free_path_along_worst_axis_1e-16_ohm_m2": 98.3}, "ground_state": {"method": "r²SCAN+rVV10", "program": "dft", "energy_above_hull_meV_per_atom": 98, "magnetic_order": "none"}, "notes_on_the_results": {"notes": ["The plasma frequency is 2.95 eV along a, 2.26 along b and 1.37 along c, with a root mean square of 2.29. On their own k-mesh, these sums have 0.34 states per eV and atom at the Fermi level.", "The resistivity times λ is 23.0 × 10⁻¹⁶ Ω m² along a, 38.6 along b and 98.3 along c, with a harmonic mean of 37.7."]}, "run_times": {"this_property": ["r²SCAN+rVV10 single point with band energies, 5 runs (14 atoms, 5×5×5 k-mesh): from 18 s (bands at 46 k-points) to 37 s (bands at 320 k-points) on 16 vCPUs (AMD EPYC), summing to 2.2 min.", "BoltzTraP2, band interpolation and Boltzmann transport, 3 runs (14 atoms, 6 bands): from 3 s (46 irreducible k-points) to 3 s (280 irreducible k-points) on 4 vCPUs (AMD EPYC), summing to 9 s.", "Together these used 36 vCPU-minutes."]}}